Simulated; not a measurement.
{"formula": "Pd8In2Sn", "space_group": "C2/m", "property": "Mössbauer parameters", "of": {"nucleus": "119Sn"}, "method": {"name": "r²SCAN", "program": "dft", "known_error": "In our tests its isomer shifts missed 27 measured ones by 0.12 mm/s on average, and its splittings were typically a quarter off, and too large for tin(II)."}, "notes": ["The parameters are for atoms at rest. Velocities are for the γ ray of 23.87 keV. The splitting has the sign of eQVzz, for the excited level's tabulated quadrupole moment Q of −132 mb (Stone, IAEA, INDC(NDS)-0833, 2021).", "The isomer shift is against CaSnO₃ or SnO₂, from the density at the nucleus by a straight line that is fitted to the measured shifts of 27 sites. How well it ranks similar crystals hasn't been tested.", "Spin–orbit coupling is left out, which can move the gradients at and beside In and Sn. In our tests it moved some heavy elements' by next to nothing, and Bi's in Bi₂Se₃ by over half."], "structure": {"cell": {"a": 14.284, "b": 4.157, "c": 6.254, "beta": 106}, "sites": [["Pd", "4i", 0.0928, 0, 0.4543], ["Pd", "4i", 0.1747, 0, 0.9155], ["Pd", "4i", 0.3519, 0, 0.8], ["Pd", "4i", 0.4628, 0, 0.2666], ["In", "4i", 0.2838, 0, 0.3429], ["Sn", "2a", 0, 0, 0]], "relaxed_in": "r²SCAN", "starting_structure": "a calculated one from the Alexandria database"}, "values": {"sites": {"Sn": {"isomer_shift_mm_per_s": 1.52, "quadrupole_splitting_mm_per_s": 0.62, "Vzz_1e21_V_per_m2": -7.36, "asymmetry": 0.35, "Vzz_axis": "at 29° to its shortest bond (to Pd)"}}}, "ground_state": {"method": "r²SCAN", "program": "dft", "energy_above_hull_meV_per_atom": 44, "magnetic_order": "none"}, "notes_on_the_results": {"notes": ["By Löwdin's projections, Sn's valence shell holds 1.34 s and 2.58 p electrons, of which the p orbital along the axis of Vzz holds 0.90 electrons, and the two across it 0.84 each on average. These counts move charge from anions to cations, so they compare only between sites with like neighbours, and to about 0.03 electron. In our tests an imbalance of under 0.2 electron followed the gradient poorly. In a few test crystals an s electron was worth about +3.6 mm/s of shift, and a p electron −0.4."]}, "run_times": {"this_property": ["r²SCAN single point with electric field gradients, 2 runs (11 atoms): 15 s (540 k-points) and 30 s (1,152 k-points) on 16 vCPUs (AMD EPYC).", "r²SCAN single point (11 atoms, 540 k-points): 22 s on 16 vCPUs (AMD EPYC).", "Together these used 18 vCPU-minutes."]}}